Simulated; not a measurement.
{"material": "Pd₂B on diamond(001)", "family": "contacts to diamond", "design": {"semiconductor": "diamond", "face": "(001)", "contact": "Pd2B", "termination": null}, "name": "Pd₂B on diamond(001)", "semiconductor": "diamond", "semiconductor_face": "(001)", "contact": "Pd2B", "contact_structure": "relaxed from COD 1511294", "contact_space_group": "Pnnm", "spin": "none, so any magnetic order is left out", "terminating_element": null, "segregated_element": null, "method": "Periodic cells of alternating semiconductor and contact, each with two interfaces and its own orientation of the contact, which takes the strain. The learned potential PET-MAD chose each cell's endings and arrangement. Our DFT code then relaxed all but the semiconductor's middle in r²SCAN (PAW, 480 eV). A barrier joins r²SCAN's Fermi level to the bulk's HSE06 band edges through the electrostatic potential in that middle, with spin–orbit coupling in the valence edge. It and the interface energy are means of the cell's two interfaces. The interface energy is against the bulk semiconductor and the strained contact, whose strain energy is the learned potential's, at the chemical potentials given, which are in the middle of any range that is left free, and against the pure element for any added atoms. That with no reservoir has each cell at the potentials that favour it least, of those that the two crystals allow. A relaxation has settled once its forces are under 0.12 eV/Å and the next step promises under 0.03 eV, or once they are under 0.35 eV/Å and two steps have gained under 0.03 eV.", "check_against_measurements": {"summary": "This method failed its comparison with measurements on such contacts. Against published hole barriers of 38 contacts on bare or terminated diamond, it was 0.62 eV off (root mean square), and 0.31 eV too high on average. The difference between two contacts or terminations was 0.66 eV off, which ties with the 0.67 eV of predicting none. Compounds and interface energies are unchecked. That comparison came before terminated faces were made to keep their order, and a rerun of most of those cases was no better. The calculated gap is 5.30 eV, against a measured 5.47 (as quoted by Baumann and Nemanich, Journal of Applied Physics 83, 2072, 1998). So these values are this method's, and aren't known to be a real contact's.", "properties": {}}, "notes": ["every interface is clean and at 0 K; the search lets the outer 3 to 4 Å of each crystal mix, which for a reactive metal can take up most or all of the contact, as that may be only 11 Å thick", "the search is short and can miss the lowest arrangement, and the barriers have no image lowering or band bending", "the k-mesh is shifted to leave out the zone's centre, so states at a band's very edge aren't sampled; a negative barrier means that the Fermi level lies in the band, and its size is rough", "VASP supplied the band edges' small steps from the k-mesh to the true extrema, and the spin–orbit shift"], "electron_barrier_eV": 4.34, "hole_barrier_eV": 0.95, "hse06_band_gap_eV": 5.3, "interface_energy_J_per_m2": 4.2, "interface_energy_with_no_reservoir_J_per_m2": 4.37, "values_are": "means over the cells", "cells_without_a_result": 0, "barrier_standard_error_eV": 0.07, "barrier_standard_error_is": "from the 0.14 eV by which such a contact's cells usually scatter", "chemical_potentials_against_the_elements_eV": {"C": 0.0, "Pd": -0.21, "B": -0.43}, "cells": [{"contact_face": "(001)", "contact_strains_percent": [6.9, -1.9], "area_angstrom2": 25.4, "formula": "C73B9Pd18", "electron_barrier_eV": 4.27, "hole_barrier_eV": 1.03, "interface_energy_J_per_m2": 4.04, "rough_electron_barriers_at_the_semiconductors_upper_and_lower_faces_from_the_field_in_its_middle_eV": [4.36, 4.18], "k_mesh": [6, 6, 1], "largest_force_eV_per_angstrom": 0.3, "relaxation_settled": true, "thickest_mixed_layer_angstrom": 0.0, "contact_atoms": 27, "contact_atoms_over_3.6_angstrom_from_the_semiconductors": 15, "structure_from_the_learned_potential": {"lattice_angstrom": [[5.035, 0.0, 0.0], [0.0, 5.035, 0.0], [0.031, 1.936, 30.273]], "species": ["B", "Pd", "Pd", "Pd", "Pd", "B", "Pd", "Pd", "B", "Pd", "C", "C", "C", "C", "C", "C", "C", "C", "C", "C", "C", "C", "C", "C", "C", "C", "C", "C", "C", "C", "C", "C", "C", "C", "C", "C", "C", "C", "C", "C", "C", "C", "C", "C", "C", "C", "C", "C", "C", "C", "C", "C", "C", "C", "C", "C", "C", "C", "C", "C", "C", "C", "C", "C", "C", "C", "C", "C", "C", "C", "C", "C", "C", "C", "C", "C", "C", "C", "C", "C", "C", "C", "C", "B", "Pd", "B", "Pd", "Pd", "Pd", "Pd", "B", "B", "Pd", "Pd", "B", "Pd", "Pd", "B", "Pd", "Pd"], "cartesian_positions_angstrom": [[2.249, 1.723, -12.884], [0.969, 5.035, -12.871], [3.524, 3.474, -12.854], [3.565, 0.886, -11.484], [1.002, 2.64, -11.379], [4.772, 4.306, -11.19], [3.555, 2.995, -9.934], [1.261, 0.251, -9.922], [1.47, 2.326, -9.406], [3.781, 0.376, -8.678], [3.77, 2.434, -7.983], [1.27, 2.931, -7.962], [1.26, 4.591, -7.912], [5.029, 2.56, -7.15], [2.531, 2.565, -7.116], [0.062, 4.995, -7.108], [2.458, 5.005, -7.107], [0.032, 1.254, -6.271], [2.479, 1.259, -6.267], [4.986, 3.778, -6.205], [2.571, 3.783, -6.2], [3.78, 1.252, -5.373], [1.26, 1.264, -5.338], [1.256, 3.769, -5.327], [3.778, 3.781, -5.307], [3.779, 5.041, -4.452], [1.256, 5.035, -4.453], [1.258, 2.516, -4.443], [3.778, 2.511, -4.447], [2.518, 2.518, -3.561], [2.518, 0.0, -3.561], [0.0, 2.518, -3.561], [0.0, 0.0, -3.561], [2.518, 3.777, -2.67], [2.518, 1.259, -2.67], [0.0, 3.777, -2.67], [0.0, 1.259, -2.67], [3.777, 1.259, -1.78], [3.777, 3.777, -1.78], [1.259, 1.259, -1.78], [1.259, 3.777, -1.78], [3.777, 2.518, -0.89], [3.777, 5.036, -0.89], [1.259, 2.518, -0.89], [1.259, 5.036, -0.89], [0.0, 0.0, 0.0], [0.0, 2.518, 0.0], [2.518, 0.0, 0.0], [2.518, 2.518, 0.0], [0.0, 1.259, 0.89], [0.0, 3.777, 0.89], [2.518, 1.259, 0.89], [2.518, 3.777, 0.89], [1.259, 3.777, 1.78], [1.259, 1.259, 1.78], [3.777, 3.777, 1.78], [3.777, 1.259, 1.78], [1.259, 0.0, 2.67], [1.259, 2.518, 2.67], [3.777, 0.0, 2.67], [3.777, 2.518, 2.67], [2.518, 2.518, 3.561], [2.518, 0.0, 3.561], [5.036, 2.518, 3.561], [5.036, 0.0, 3.561], [-0.003, 1.257, 4.453], [2.504, 1.254, 4.45], [0.002, 3.782, 4.452], [2.513, 3.779, 4.459], [3.765, 1.26, 5.319], [1.247, 3.779, 5.344], [3.784, 3.777, 5.34], [1.255, 1.252, 5.365], [3.768, 0.042, 6.225], [3.775, 2.479, 6.212], [1.259, 2.536, 6.254], [1.264, 5.012, 6.271], [2.536, 2.574, 7.072], [2.534, 4.996, 7.103], [5.014, 2.506, 7.166], [5.015, 5.026, 7.168], [4.712, 3.755, 7.991], [0.064, 1.244, 8.026], [3.004, 3.77, 8.025], [2.252, 1.316, 8.678], [4.819, 1.262, 9.533], [1.178, 4.195, 9.756], [3.801, 3.145, 10.0], [3.569, 0.514, 11.215], [1.028, 1.818, 11.257], [2.307, 3.628, 11.353], [4.796, 1.144, 12.775], [3.554, 2.939, 12.871], [1.029, 4.392, 12.828], [2.258, 3.672, 14.358], [3.554, 0.413, 14.34], [1.006, 1.878, 14.341], [4.786, 1.154, 15.888], [3.537, 2.933, 15.854], [1.01, 4.409, 15.876]]}, "structure_relaxed_in_r2scan": {"lattice_angstrom": [[5.035, 0.0, 0.0], [0.0, 5.035, 0.0], [0.065, 2.0, 30.306]], "species": ["B", "Pd", "Pd", "Pd", "Pd", "B", "Pd", "Pd", "B", "Pd", "C", "C", "C", "C", "C", "C", "C", "C", "C", "C", "C", "C", "C", "C", "C", "C", "C", "C", "C", "C", "C", "C", "C", "C", "C", "C", "C", "C", "C", "C", "C", "C", "C", "C", "C", "C", "C", "C", "C", "C", "C", "C", "C", "C", "C", "C", "C", "C", "C", "C", "C", "C", "C", "C", "C", "C", "C", "C", "C", "C", "C", "C", "C", "C", "C", "C", "C", "C", "C", "C", "C", "C", "C", "B", "Pd", "B", "Pd", "Pd", "Pd", "Pd", "B", "B", "Pd", "Pd", "B", "Pd", "Pd", "B", "Pd", "Pd"], "cartesian_positions_angstrom": [[2.264, 1.687, -12.893], [0.977, 4.991, -12.899], [3.551, 3.415, -12.883], [3.56, 0.818, -11.498], [1.025, 2.573, -11.376], [4.787, 4.235, -11.256], [3.58, 2.967, -9.937], [1.248, 0.186, -9.928], [1.513, 2.288, -9.401], [3.771, 0.367, -8.676], [3.771, 2.407, -7.977], [1.274, 2.908, -7.959], [1.263, 4.574, -7.915], [5.038, 2.549, -7.154], [2.53, 2.555, -7.121], [0.068, 4.997, -7.118], [2.461, 5.001, -7.114], [0.034, 1.25, -6.27], [2.491, 1.252, -6.261], [4.998, 3.775, -6.215], [2.562, 3.78, -6.204], [3.783, 1.253, -5.37], [1.263, 1.264, -5.343], [1.26, 3.772, -5.331], [3.782, 3.782, -5.323], [3.778, 5.036, -4.451], [1.257, 5.035, -4.454], [1.258, 2.516, -4.448], [3.777, 2.518, -4.456], [2.518, 2.518, -3.561], [2.518, 0.0, -3.561], [0.0, 2.518, -3.561], [0.0, 0.0, -3.561], [2.518, 3.777, -2.67], [2.518, 1.259, -2.67], [0.0, 3.777, -2.67], [0.0, 1.259, -2.67], [3.777, 1.259, -1.78], [3.777, 3.777, -1.78], [1.259, 1.259, -1.78], [1.259, 3.777, -1.78], [3.777, 2.518, -0.89], [3.777, 5.036, -0.89], [1.259, 2.518, -0.89], [1.259, 5.036, -0.89], [0.0, 0.0, 0.0], [0.0, 2.518, 0.0], [2.518, 0.0, 0.0], [2.518, 2.518, 0.0], [0.0, 1.259, 0.89], [0.0, 3.777, 0.89], [2.518, 1.259, 0.89], [2.518, 3.777, 0.89], [1.259, 3.777, 1.78], [1.259, 1.259, 1.78], [3.777, 3.777, 1.78], [3.777, 1.259, 1.78], [1.259, 0.0, 2.67], [1.259, 2.518, 2.67], [3.777, 0.0, 2.67], [3.777, 2.518, 2.67], [2.518, 2.518, 3.561], [2.518, 0.0, 3.561], [5.036, 2.518, 3.561], [5.036, 0.0, 3.561], [0.003, 1.259, 4.451], [2.507, 1.259, 4.455], [0.002, 3.777, 4.445], [2.52, 3.776, 4.456], [3.775, 1.26, 5.316], [1.251, 3.775, 5.343], [3.79, 3.781, 5.332], [1.251, 1.257, 5.37], [3.778, 0.034, 6.216], [3.771, 2.49, 6.211], [1.257, 2.537, 6.266], [1.263, 5.012, 6.277], [2.535, 2.589, 7.069], [2.546, 4.976, 7.096], [5.018, 2.517, 7.168], [5.011, 5.023, 7.172], [4.7, 3.761, 7.994], [0.029, 1.249, 8.006], [2.992, 3.765, 8.042], [2.369, 1.317, 8.666], [4.872, 1.269, 9.53], [1.274, 4.219, 9.696], [3.866, 3.14, 10.032], [3.64, 0.509, 11.22], [1.087, 1.86, 11.248], [2.324, 3.675, 11.331], [4.847, 1.18, 12.778], [3.552, 2.935, 12.867], [1.084, 4.441, 12.827], [2.302, 3.702, 14.365], [3.62, 0.406, 14.348], [1.018, 1.94, 14.344], [4.835, 1.179, 15.89], [3.553, 2.928, 15.872], [1.07, 4.446, 15.896]]}}, {"contact_face": "(010)", "contact_strains_percent": [1.4, -5.1], "area_angstrom2": 57.1, "formula": "C181B26Pd40", "electron_barrier_eV": 4.45, "hole_barrier_eV": 0.84, "interface_energy_J_per_m2": 4.03, "k_mesh": [4, 4, 1], "largest_force_eV_per_angstrom": 0.341, "relaxation_settled": true, "thickest_mixed_layer_angstrom": 0.0, "contact_atoms": 66, "contact_atoms_over_3.6_angstrom_from_the_semiconductors": 39, "structure_from_the_learned_potential": {"lattice_angstrom": [[-7.553, 0.0, 0.0], [-2.518, -7.553, 0.0], [-1.216, 3.416, 32.334]], "species": ["B", "B", "B", "B", "Pd", "Pd", "Pd", "Pd", "Pd", "Pd", "Pd", "Pd", "B", "B", "B", "B", "B", "C", "C", "C", "C", "C", "C", "C", "C", "C", "C", "C", "C", "C", "C", "C", "C", "C", "C", "C", "C", "C", "C", "C", "C", "C", "C", "C", "C", "C", "C", "C", "C", "C", "C", "C", "C", "C", "C", "C", "C", "C", "C", "C", "C", "C", "C", "C", "C", "C", "C", "C", "C", "C", "C", "C", "C", "C", "C", "C", "C", "C", "C", "C", "C", "C", "C", "C", "C", "C", "C", "C", "C", "C", "C", "C", "C", "C", "C", "C", "C", "C", "C", "C", "C", "C", "C", "C", "C", "C", "C", "C", "C", "C", "C", "C", "C", "C", "C", "C", "C", "C", "C", "C", "C", "C", "C", "C", "C", "C", "C", "C", "C", "C", "C", "C", "C", "C", "C", "C", "C", "C", "C", "C", "C", "C", "C", "C", "C", "C", "C", "C", "C", "C", "C", "C", "C", "C", "C", "C", "C", "C", "C", "C", "C", "C", "C", "C", "C", "C", "C", "C", "C", "C", "C", "C", "C", "C", "C", "C", "C", "C", "C", "C", "C", "C", "C", "C", "C", "C", "C", "C", "C", "C", "C", "C", "C", "C", "C", "C", "C", "C", "B", "B", "B", "B", "B", "Pd", "Pd", "Pd", "Pd", "Pd", "Pd", "Pd", "Pd", "B", "B", "B", "B", "Pd", "Pd", "Pd", "Pd", "Pd", "Pd", "Pd", "Pd", "B", "B", "B", "B", "Pd", "Pd", "Pd", "Pd", "Pd", "Pd", "Pd", "Pd", "B", "B", "B", "B", "Pd", "Pd", "Pd", "Pd", "Pd", "Pd", "Pd", "Pd"], "cartesian_positions_angstrom": [[-3.135, -6.18, -12.622], [-5.627, -2.628, -12.627], [-3.125, -0.657, -12.601], [-8.119, -4.477, -12.303], [-5.076, -6.311, -11.845], [-2.569, -4.196, -11.853], [-5.073, -0.814, -11.788], [-7.519, -2.513, -11.613], [-7.552, -5.864, -10.572], [-2.58, -6.666, -10.552], [-5.075, -3.518, -10.547], [-2.516, -1.446, -10.549], [-7.605, -1.237, -9.836], [-2.576, -3.636, -9.83], [-5.056, -6.307, -9.824], [-7.512, -3.79, -9.823], [-4.989, -1.406, -9.793], [-8.811, -6.298, -8.922], [-1.27, -3.758, -8.927], [-6.289, -1.271, -8.914], [-6.281, -6.279, -8.878], [-3.834, -6.309, -8.873], [-3.78, -3.756, -8.87], [-3.778, -1.275, -8.859], [-6.309, -3.759, -8.849], [-1.246, -1.269, -8.838], [-6.279, 0.001, -8.046], [-8.835, -5.039, -8.054], [-3.782, -5.03, -8.036], [-3.778, -0.001, -8.025], [-6.287, -5.027, -8.015], [-1.283, -0.001, -8.007], [-3.772, -2.518, -7.989], [-6.291, -2.514, -7.994], [-1.272, -2.52, -8.0], [-2.527, -5.036, -7.123], [-10.073, -7.549, -7.117], [-7.564, -5.023, -7.122], [-7.558, -7.547, -7.107], [-5.037, -5.039, -7.112], [-5.041, -7.554, -7.102], [-7.56, -2.519, -7.095], [-5.038, -2.505, -7.092], [-2.515, -2.531, -7.092], [-7.554, -6.279, -6.238], [-2.52, -6.29, -6.232], [-7.557, -1.255, -6.225], [-7.562, -3.778, -6.214], [-2.522, -1.262, -6.221], [-2.522, -3.784, -6.222], [-5.035, -1.254, -6.216], [-5.036, -3.779, -6.225], [-5.044, -6.296, -6.228], [-8.824, -3.785, -5.33], [-8.811, -6.3, -5.351], [-1.264, -1.255, -5.334], [-3.777, -1.254, -5.33], [-6.3, -6.288, -5.34], [-3.786, -6.296, -5.341], [-6.296, -1.25, -5.34], [-6.293, -3.774, -5.333], [-3.78, -3.778, -5.334], [-1.256, -0.0, -4.447], [-3.774, -5.034, -4.449], [-1.259, -2.518, -4.451], [-6.293, -2.51, -4.45], [-6.296, -5.033, -4.448], [-8.811, -7.549, -4.449], [-8.81, -5.047, -4.452], [-3.778, -2.517, -4.447], [-6.296, -7.546, -4.448], [-2.518, -5.036, -3.561], [-2.518, -2.518, -3.561], [-7.553, -5.036, -3.561], [-7.553, -2.518, -3.561], [-7.553, 0.0, -3.561], [-5.036, -5.036, -3.561], [-5.036, -2.518, -3.561], [-5.036, 0.0, -3.561], [-2.518, 0.0, -3.561], [-2.518, -3.777, -2.67], [-2.518, -1.259, -2.67], [-7.553, -3.777, -2.67], [-7.553, -1.259, -2.67], [-2.518, -6.294, -2.67], [-5.036, -3.777, -2.67], [-5.036, -1.259, -2.67], [-7.553, -6.294, -2.67], [-5.036, -6.294, -2.67], [-8.812, -6.294, -1.78], [-1.259, -3.777, -1.78], [-6.294, -6.294, -1.78], [-6.294, -3.777, -1.78], [-6.294, -1.259, -1.78], [-3.777, -6.294, -1.78], [-3.777, -3.777, -1.78], [-3.777, -1.259, -1.78], [-1.259, -1.259, -1.78], [-8.812, -5.036, -0.89], [-1.259, -2.518, -0.89], [-6.294, -5.036, -0.89], [-6.294, -2.518, -0.89], [-6.294, 0.0, -0.89], [-3.777, -5.036, -0.89], [-3.777, -2.518, -0.89], [-3.777, 0.0, -0.89], [-1.259, 0.0, -0.89], [-7.553, -7.553, 0.0], [-7.553, -5.036, 0.0], [-5.036, -7.553, 0.0], [-5.036, -5.036, 0.0], [-5.036, -2.518, 0.0], [-2.518, -7.553, 0.0], [-2.518, -5.036, 0.0], [-2.518, -2.518, 0.0], [-7.553, -2.518, 0.0], [-7.553, -6.294, 0.89], [-7.553, -3.777, 0.89], [-5.036, -6.294, 0.89], [-5.036, -3.777, 0.89], [-5.036, -1.259, 0.89], [-2.518, -6.294, 0.89], [-2.518, -3.777, 0.89], [-2.518, -1.259, 0.89], [-7.553, -1.259, 0.89], [-3.777, -1.259, 1.78], [-6.294, -6.294, 1.78], [-1.259, -1.259, 1.78], [-3.777, -6.294, 1.78], [-3.777, -3.777, 1.78], [-6.294, -1.259, 1.78], [-8.812, -6.294, 1.78], [-8.812, -3.777, 1.78], [-6.294, -3.777, 1.78], [-6.294, -7.553, 2.67], [-6.294, -5.036, 2.67], [-3.777, -7.553, 2.67], [-3.777, -5.036, 2.67], [-3.777, -2.518, 2.67], [-8.812, -7.553, 2.67], [-8.812, -5.036, 2.67], [-1.259, -2.518, 2.67], [-6.294, -2.518, 2.67], [-2.518, -2.518, 3.561], [-2.518, 0.0, 3.561], [-7.553, -2.518, 3.561], [-2.518, -7.553, 3.561], [-2.518, -5.036, 3.561], [-5.036, -2.518, 3.561], [-7.553, -7.553, 3.561], [-7.553, -5.036, 3.561], [-5.036, -5.036, 3.561], [-7.548, -1.261, 4.443], [-5.04, -1.254, 4.444], [-5.036, -3.783, 4.452], [-2.524, -3.782, 4.452], [-2.522, -1.254, 4.444], [-7.553, -3.778, 4.455], [-5.035, -6.293, 4.462], [-2.522, -6.291, 4.457], [-7.556, -6.295, 4.452], [-3.783, -1.252, 5.331], [-1.259, -1.266, 5.324], [-3.783, -3.781, 5.342], [-1.263, -3.789, 5.347], [-6.291, -1.255, 5.339], [-6.301, -6.288, 5.351], [-3.776, -6.294, 5.357], [-6.291, -3.778, 5.348], [-8.811, -6.302, 5.349], [-3.79, -2.517, 6.202], [-1.265, -2.517, 6.203], [-1.257, -0.019, 6.22], [-6.287, -2.509, 6.216], [-6.29, -7.547, 6.228], [-3.774, -5.028, 6.242], [-6.301, -0.005, 6.235], [-8.812, -5.049, 6.246], [-6.304, -5.032, 6.252], [-2.573, -2.521, 7.092], [-7.522, -2.5, 7.094], [-7.541, -7.556, 7.129], [-5.016, -2.514, 7.135], [-2.492, -0.02, 7.14], [-0.034, -0.016, 7.151], [-2.518, -5.046, 7.147], [-5.049, -5.033, 7.152], [-7.55, -5.033, 7.184], [-2.526, -1.288, 7.974], [-7.606, -3.72, 7.985], [-5.027, -1.251, 7.984], [-2.523, -6.313, 7.988], [-5.02, -6.307, 7.99], [-5.01, -3.763, 8.007], [-7.557, -1.28, 8.028], [-2.516, -3.761, 8.029], [-7.556, -6.314, 8.07], [-1.253, -3.418, 8.764], [-1.311, -1.759, 8.862], [-6.232, -6.449, 8.936], [-6.25, -1.297, 8.947], [-3.803, -3.902, 8.96], [-8.885, -6.41, 8.986], [-6.302, -3.409, 9.66], [-3.766, -6.066, 9.676], [-3.744, -0.976, 9.71], [-8.644, -4.782, 10.406], [-6.23, -0.138, 10.808], [-6.243, -5.914, 10.978], [-1.232, -1.932, 11.066], [-3.805, -3.734, 11.083], [-6.836, -1.984, 11.721], [-4.289, -0.189, 11.791], [-4.358, -5.67, 11.838], [-1.91, -3.736, 11.999], [-4.995, -1.906, 12.666], [-7.429, -3.772, 12.676], [-2.451, -5.714, 12.674], [-2.391, -0.031, 12.669], [-4.934, -4.767, 13.688], [-7.475, -6.629, 13.567], [-7.454, -0.962, 13.607], [-2.433, -2.866, 13.772], [-4.388, -2.88, 14.512], [-6.874, -4.8, 14.471], [-9.367, -6.689, 14.468], [-1.802, -0.978, 14.502], [-6.309, -2.92, 15.301], [-8.775, -4.845, 15.335], [-3.722, -6.706, 15.346], [-3.766, -0.996, 15.26], [-3.761, -3.867, 16.319], [-6.242, -5.77, 16.266], [-6.257, -0.098, 16.297], [-1.277, -1.954, 16.352], [-4.371, -5.713, 17.178], [-4.288, -0.08, 17.092], [-6.889, -1.936, 17.124], [-1.852, -3.824, 17.166], [-4.938, -1.923, 17.893], [-7.45, -3.826, 17.914], [-2.435, -5.706, 17.935], [-2.408, 0.004, 18.036], [-4.879, -4.74, 19.03], [-7.475, -6.594, 18.819], [-7.526, -0.995, 18.973], [-2.386, -2.858, 19.064]]}, "structure_relaxed_in_r2scan": {"lattice_angstrom": [[-7.553, 0.0, 0.0], [-2.518, -7.553, 0.0], [-1.206, 3.387, 32.294]], "species": ["B", "B", "B", "B", "Pd", "Pd", "Pd", "Pd", "Pd", "Pd", "Pd", "Pd", "B", "B", "B", "B", "B", "C", "C", "C", "C", "C", "C", "C", "C", "C", "C", "C", "C", "C", "C", "C", "C", "C", "C", "C", "C", "C", "C", "C", "C", "C", "C", "C", "C", "C", "C", "C", "C", "C", "C", "C", "C", "C", "C", "C", "C", "C", "C", "C", "C", "C", "C", "C", "C", "C", "C", "C", "C", "C", "C", "C", "C", "C", "C", "C", "C", "C", "C", "C", "C", "C", "C", "C", "C", "C", "C", "C", "C", "C", "C", "C", "C", "C", "C", "C", "C", "C", "C", "C", "C", "C", "C", "C", "C", "C", "C", "C", "C", "C", "C", "C", "C", "C", "C", "C", "C", "C", "C", "C", "C", "C", "C", "C", "C", "C", "C", "C", "C", "C", "C", "C", "C", "C", "C", "C", "C", "C", "C", "C", "C", "C", "C", "C", "C", "C", "C", "C", "C", "C", "C", "C", "C", "C", "C", "C", "C", "C", "C", "C", "C", "C", "C", "C", "C", "C", "C", "C", "C", "C", "C", "C", "C", "C", "C", "C", "C", "C", "C", "C", "C", "C", "C", "C", "C", "C", "C", "C", "C", "C", "C", "C", "C", "C", "C", "C", "C", "C", "B", "B", "B", "B", "B", "Pd", "Pd", "Pd", "Pd", "Pd", "Pd", "Pd", "Pd", "B", "B", "B", "B", "Pd", "Pd", "Pd", "Pd", "Pd", "Pd", "Pd", "Pd", "B", "B", "B", "B", "Pd", "Pd", "Pd", "Pd", "Pd", "Pd", "Pd", "Pd", "B", "B", "B", "B", "Pd", "Pd", "Pd", "Pd", "Pd", "Pd", "Pd", "Pd"], "cartesian_positions_angstrom": [[-3.133, -6.229, -12.616], [-5.699, -2.589, -12.598], [-3.155, -0.663, -12.595], [-8.117, -4.506, -12.41], [-5.082, -6.316, -11.863], [-2.531, -4.246, -11.855], [-5.119, -0.778, -11.789], [-7.584, -2.55, -11.636], [-7.542, -5.813, -10.629], [-2.604, -6.677, -10.574], [-5.084, -3.531, -10.637], [-2.523, -1.434, -10.641], [-7.626, -1.22, -9.834], [-2.568, -3.619, -9.836], [-5.037, -6.299, -9.83], [-7.468, -3.754, -9.814], [-4.967, -1.415, -9.798], [-8.807, -6.3, -8.93], [-1.257, -3.767, -8.948], [-6.29, -1.26, -8.944], [-6.283, -6.28, -8.901], [-3.816, -6.313, -8.878], [-3.774, -3.768, -8.889], [-3.773, -1.273, -8.867], [-6.288, -3.767, -8.848], [-1.255, -1.263, -8.859], [-6.28, 0.006, -8.063], [-8.817, -5.045, -8.066], [-3.77, -5.039, -8.046], [-3.779, 0.001, -8.044], [-6.271, -5.035, -8.028], [-1.283, -0.006, -8.02], [-3.769, -2.522, -8.011], [-6.278, -2.509, -8.018], [-1.266, -2.518, -8.025], [-2.51, -5.03, -7.137], [-10.069, -7.549, -7.135], [-7.551, -5.034, -7.136], [-7.556, -7.555, -7.133], [-5.026, -5.05, -7.12], [-5.044, -7.541, -7.118], [-7.551, -2.516, -7.122], [-5.033, -2.518, -7.109], [-2.511, -2.534, -7.113], [-7.553, -6.296, -6.242], [-2.521, -6.29, -6.246], [-7.548, -1.255, -6.246], [-7.556, -3.776, -6.238], [-2.522, -1.259, -6.243], [-2.515, -3.781, -6.233], [-5.036, -1.258, -6.238], [-5.032, -3.786, -6.235], [-5.035, -6.297, -6.229], [-8.814, -3.778, -5.343], [-8.815, -6.291, -5.346], [-1.257, -1.259, -5.356], [-3.777, -1.258, -5.348], [-6.293, -6.293, -5.339], [-3.777, -6.299, -5.339], [-6.295, -1.254, -5.348], [-6.293, -3.776, -5.341], [-3.774, -3.778, -5.34], [-1.258, -0.009, -4.456], [-3.776, -5.036, -4.455], [-1.258, -2.515, -4.458], [-6.294, -2.512, -4.455], [-6.296, -5.034, -4.451], [-8.811, -7.554, -4.453], [-8.81, -5.032, -4.452], [-3.778, -2.516, -4.452], [-6.296, -7.557, -4.454], [-2.518, -5.036, -3.561], [-2.518, -2.518, -3.561], [-7.553, -5.036, -3.561], [-7.553, -2.518, -3.561], [-7.553, 0.0, -3.561], [-5.036, -5.036, -3.561], [-5.036, -2.518, -3.561], [-5.036, 0.0, -3.561], [-2.518, 0.0, -3.561], [-2.518, -3.777, -2.67], [-2.518, -1.259, -2.67], [-7.553, -3.777, -2.67], [-7.553, -1.259, -2.67], [-2.518, -6.294, -2.67], [-5.036, -3.777, -2.67], [-5.036, -1.259, -2.67], [-7.553, -6.294, -2.67], [-5.036, -6.294, -2.67], [-8.812, -6.294, -1.78], [-1.259, -3.777, -1.78], [-6.294, -6.294, -1.78], [-6.294, -3.777, -1.78], [-6.294, -1.259, -1.78], [-3.777, -6.294, -1.78], [-3.777, -3.777, -1.78], [-3.777, -1.259, -1.78], [-1.259, -1.259, -1.78], [-8.812, -5.036, -0.89], [-1.259, -2.518, -0.89], [-6.294, -5.036, -0.89], [-6.294, -2.518, -0.89], [-6.294, 0.0, -0.89], [-3.777, -5.036, -0.89], [-3.777, -2.518, -0.89], [-3.777, 0.0, -0.89], [-1.259, 0.0, -0.89], [-7.553, -7.553, 0.0], [-7.553, -5.036, 0.0], [-5.036, -7.553, 0.0], [-5.036, -5.036, 0.0], [-5.036, -2.518, 0.0], [-2.518, -7.553, 0.0], [-2.518, -5.036, 0.0], [-2.518, -2.518, 0.0], [-7.553, -2.518, 0.0], [-7.553, -6.294, 0.89], [-7.553, -3.777, 0.89], [-5.036, -6.294, 0.89], [-5.036, -3.777, 0.89], [-5.036, -1.259, 0.89], [-2.518, -6.294, 0.89], [-2.518, -3.777, 0.89], [-2.518, -1.259, 0.89], [-7.553, -1.259, 0.89], [-3.777, -1.259, 1.78], [-6.294, -6.294, 1.78], [-1.259, -1.259, 1.78], [-3.777, -6.294, 1.78], [-3.777, -3.777, 1.78], [-6.294, -1.259, 1.78], [-8.812, -6.294, 1.78], [-8.812, -3.777, 1.78], [-6.294, -3.777, 1.78], [-6.294, -7.553, 2.67], [-6.294, -5.036, 2.67], [-3.777, -7.553, 2.67], [-3.777, -5.036, 2.67], [-3.777, -2.518, 2.67], [-8.812, -7.553, 2.67], [-8.812, -5.036, 2.67], [-1.259, -2.518, 2.67], [-6.294, -2.518, 2.67], [-2.518, -2.518, 3.561], [-2.518, 0.0, 3.561], [-7.553, -2.518, 3.561], [-2.518, -7.553, 3.561], [-2.518, -5.036, 3.561], [-5.036, -2.518, 3.561], [-7.553, -7.553, 3.561], [-7.553, -5.036, 3.561], [-5.036, -5.036, 3.561], [-7.549, -1.257, 4.445], [-5.033, -1.253, 4.444], [-5.038, -3.784, 4.448], [-2.516, -3.781, 4.449], [-2.52, -1.258, 4.446], [-7.552, -3.779, 4.453], [-5.035, -6.292, 4.459], [-2.518, -6.291, 4.456], [-7.556, -6.293, 4.455], [-3.78, -1.257, 5.336], [-1.259, -1.261, 5.328], [-3.78, -3.782, 5.334], [-1.259, -3.785, 5.346], [-6.285, -1.258, 5.333], [-6.297, -6.295, 5.352], [-3.775, -6.298, 5.355], [-6.29, -3.782, 5.347], [-8.813, -6.295, 5.357], [-3.779, -2.529, 6.2], [-1.258, -2.517, 6.206], [-1.261, -0.02, 6.223], [-6.274, -2.511, 6.205], [-6.293, -7.547, 6.232], [-3.78, -5.024, 6.236], [-6.3, -0.004, 6.236], [-8.811, -5.037, 6.252], [-6.306, -5.041, 6.248], [-2.561, -2.518, 7.098], [-7.502, -2.5, 7.076], [-7.544, -7.558, 7.136], [-5.011, -2.52, 7.123], [-2.498, -0.019, 7.143], [-0.031, -0.023, 7.141], [-2.526, -5.048, 7.15], [-5.051, -5.037, 7.152], [-7.55, -5.033, 7.182], [-2.519, -1.285, 7.984], [-7.596, -3.713, 7.96], [-5.03, -1.267, 7.963], [-2.527, -6.319, 7.979], [-5.016, -6.308, 7.985], [-5.016, -3.766, 8.002], [-7.545, -1.281, 8.019], [-2.512, -3.768, 8.033], [-7.555, -6.299, 8.088], [-1.223, -3.414, 8.773], [-1.289, -1.753, 8.816], [-6.212, -6.465, 8.927], [-6.224, -1.272, 8.932], [-3.818, -3.879, 8.96], [-8.922, -6.444, 8.964], [-6.304, -3.34, 9.762], [-3.752, -6.168, 9.737], [-3.78, -1.025, 9.76], [-8.626, -4.824, 10.342], [-6.319, -0.206, 10.802], [-6.241, -5.91, 10.971], [-1.289, -2.012, 11.04], [-3.835, -3.777, 11.07], [-6.875, -2.056, 11.71], [-4.36, -0.18, 11.734], [-4.342, -5.766, 11.801], [-1.928, -3.834, 11.938], [-5.001, -1.936, 12.618], [-7.455, -3.829, 12.672], [-2.448, -5.774, 12.627], [-2.426, -0.105, 12.6], [-4.945, -4.811, 13.636], [-7.484, -6.685, 13.535], [-7.476, -1.023, 13.56], [-2.462, -2.914, 13.715], [-4.406, -2.903, 14.47], [-6.861, -4.863, 14.454], [-9.371, -6.75, 14.426], [-1.832, -1.016, 14.442], [-6.305, -2.975, 15.272], [-8.784, -4.885, 15.273], [-3.738, -6.744, 15.279], [-3.759, -1.042, 15.263], [-3.768, -3.916, 16.266], [-6.268, -5.814, 16.279], [-6.259, -0.138, 16.254], [-1.261, -2.008, 16.268], [-4.36, -5.764, 17.118], [-4.315, -0.117, 17.091], [-6.891, -1.974, 17.076], [-1.854, -3.866, 17.092], [-4.942, -1.979, 17.86], [-7.46, -3.863, 17.881], [-2.423, -5.757, 17.875], [-2.394, -0.062, 17.969], [-4.9, -4.804, 18.965], [-7.487, -6.664, 18.861], [-7.478, -1.016, 18.918], [-2.398, -2.899, 18.959]]}}, {"contact_face": "(100)", "contact_strains_percent": [6.7, -1.9], "area_angstrom2": 50.7, "formula": "C176B15Pd36", "electron_barrier_eV": 4.28, "hole_barrier_eV": 1.02, "interface_energy_J_per_m2": 4.34, "k_mesh": [6, 4, 1], "largest_force_eV_per_angstrom": 0.288, "relaxation_settled": true, "thickest_mixed_layer_angstrom": 0.0, "contact_atoms": 51, "contact_atoms_over_3.6_angstrom_from_the_semiconductors": 33, "structure_from_the_learned_potential": {"lattice_angstrom": [[5.035, 0.0, 0.0], [0.0, 10.071, 0.0], [-0.706, 5.029, 33.779]], "species": ["Pd", "Pd", "Pd", "Pd", "Pd", "Pd", "B", "B", "B", "Pd", "Pd", "Pd", "Pd", "Pd", "Pd", "C", "C", "C", "C", "C", "C", "C", "C", "C", "C", "C", "C", "C", "C", "C", "C", "C", "C", "C", "C", "C", "C", "C", "C", "C", "C", "C", "C", "C", "C", "C", "C", "C", "C", "C", "C", "C", "C", "C", "C", "C", "C", "C", "C", "C", "C", "C", "C", "C", "C", "C", "C", "C", "C", "C", "C", "C", "C", "C", "C", "C", "C", "C", "C", "C", "C", "C", "C", "C", "C", "C", "C", "C", "C", "C", "C", "C", "C", "C", "C", "C", "C", "C", "C", "C", "C", "C", "C", "C", "C", "C", "C", "C", "C", "C", "C", "C", "C", "C", "C", "C", "C", "C", "C", "C", "C", "C", "C", "C", "C", "C", "C", "C", "C", "C", "C", "C", "C", "C", "C", "C", "C", "C", "C", "C", "C", "C", "C", "C", "C", "C", "C", "C", "C", "C", "C", "C", "C", "C", "C", "C", "C", "C", "C", "C", "C", "C", "C", "C", "C", "C", "C", "C", "C", "C", "C", "C", "C", "C", "C", "C", "C", "C", "C", "C", "C", "C", "C", "C", "C", "C", "C", "C", "C", "C", "C", "Pd", "Pd", "Pd", "Pd", "Pd", "Pd", "B", "B", "B", "Pd", "Pd", "Pd", "Pd", "Pd", "Pd", "B", "B", "B", "Pd", "Pd", "Pd", "Pd", "Pd", "Pd", "B", "B", "B", "Pd", "Pd", "Pd", "Pd", "Pd", "Pd", "B", "B", "B"], "cartesian_positions_angstrom": [[1.75, 5.042, -14.003], [1.851, 1.702, -13.934], [1.85, 8.379, -13.933], [4.292, 6.738, -13.868], [4.295, 3.339, -13.865], [4.336, 0.005, -13.692], [3.493, 5.038, -12.811], [3.502, 1.681, -12.58], [3.506, 8.4, -12.582], [2.394, 0.004, -11.702], [2.582, 3.471, -11.708], [2.585, 6.604, -11.707], [0.153, 5.042, -11.66], [0.179, 1.882, -11.544], [0.181, 8.189, -11.548], [-0.007, 0.802, -9.73], [0.001, 9.267, -9.732], [2.514, 4.24, -9.704], [2.52, 5.824, -9.709], [2.511, 0.738, -9.646], [2.502, 9.332, -9.648], [0.003, 5.781, -9.639], [0.006, 4.283, -9.642], [3.777, 8.898, -8.94], [3.78, 1.173, -8.932], [3.769, 6.211, -8.919], [1.244, 8.894, -8.916], [1.244, 1.158, -8.919], [3.769, 3.868, -8.922], [1.27, 6.201, -8.916], [1.264, 3.861, -8.91], [3.794, 7.556, -8.111], [3.774, 2.522, -8.12], [1.261, 7.543, -8.11], [1.269, 2.509, -8.114], [3.776, 10.069, -7.913], [3.777, 5.036, -7.902], [1.236, 10.064, -7.9], [1.274, 5.034, -7.895], [5.048, 7.555, -7.172], [2.522, 2.514, -7.18], [2.524, 7.55, -7.186], [5.04, 2.522, -7.195], [2.509, 10.077, -7.068], [5.025, 10.072, -7.061], [2.524, 5.034, -7.056], [5.04, 5.034, -7.059], [5.032, 8.799, -6.229], [2.52, 1.278, -6.227], [5.033, 1.283, -6.238], [2.522, 8.796, -6.238], [2.528, 3.755, -6.226], [5.039, 3.757, -6.23], [2.527, 6.31, -6.227], [5.045, 6.309, -6.226], [1.255, 1.27, -5.342], [3.775, 8.791, -5.338], [1.26, 8.791, -5.343], [3.786, 6.313, -5.342], [3.78, 1.272, -5.34], [3.783, 3.763, -5.334], [1.264, 3.758, -5.339], [1.267, 6.311, -5.336], [1.258, -0.006, -4.459], [3.776, 10.067, -4.457], [3.774, 5.042, -4.454], [1.261, 5.035, -4.457], [3.776, 7.55, -4.44], [1.259, 7.551, -4.441], [3.778, 2.516, -4.444], [1.259, 2.514, -4.446], [2.518, 7.553, -3.561], [2.518, 0.0, -3.561], [2.518, 2.518, -3.561], [2.518, 5.036, -3.561], [0.0, 7.553, -3.561], [0.0, 0.0, -3.561], [0.0, 2.518, -3.561], [5.036, 5.036, -3.561], [2.518, 8.812, -2.67], [2.518, 1.259, -2.67], [2.518, 3.777, -2.67], [2.518, 6.294, -2.67], [0.0, 8.812, -2.67], [0.0, 1.259, -2.67], [5.036, 3.777, -2.67], [5.036, 6.294, -2.67], [3.777, 6.294, -1.78], [3.777, 8.812, -1.78], [3.777, 1.259, -1.78], [3.777, 3.777, -1.78], [1.259, 6.294, -1.78], [1.259, 8.812, -1.78], [1.259, 1.259, -1.78], [1.259, 3.777, -1.78], [3.777, 7.553, -0.89], [3.777, 10.071, -0.89], [3.777, 2.518, -0.89], [3.777, 5.036, -0.89], [1.259, 7.553, -0.89], [1.259, 10.071, -0.89], [1.259, 2.518, -0.89], [1.259, 5.036, -0.89], [0.0, 5.036, 0.0], [0.0, 7.553, 0.0], [0.0, 0.0, 0.0], [0.0, 2.518, 0.0], [2.518, 5.036, 0.0], [2.518, 7.553, 0.0], [2.518, 0.0, 0.0], [2.518, 2.518, 0.0], [0.0, 6.294, 0.89], [0.0, 8.812, 0.89], [0.0, 1.259, 0.89], [5.036, 3.777, 0.89], [2.518, 6.294, 0.89], [2.518, 8.812, 0.89], [2.518, 1.259, 0.89], [2.518, 3.777, 0.89], [1.259, 3.777, 1.78], [1.259, 6.294, 1.78], [1.259, 8.812, 1.78], [1.259, 1.259, 1.78], [3.777, 3.777, 1.78], [3.777, 6.294, 1.78], [3.777, 8.812, 1.78], [3.777, 1.259, 1.78], [1.259, 5.036, 2.67], [1.259, 7.553, 2.67], [1.259, 0.0, 2.67], [1.259, 2.518, 2.67], [3.777, 5.036, 2.67], [3.777, 7.553, 2.67], [3.777, 0.0, 2.67], [3.777, 2.518, 2.67], [2.518, 2.518, 3.561], [2.518, 5.036, 3.561], [2.518, 7.553, 3.561], [2.518, 0.0, 3.561], [5.036, 2.518, 3.561], [5.036, 5.036, 3.561], [5.036, 7.553, 3.561], [0.0, 0.0, 3.561], [5.045, 3.762, 4.451], [2.524, 6.311, 4.446], [5.035, 8.794, 4.448], [2.519, 8.795, 4.448], [2.519, 3.758, 4.447], [5.03, 1.275, 4.446], [5.037, 6.31, 4.445], [2.517, 1.278, 4.45], [1.268, 3.756, 5.341], [3.774, 1.275, 5.334], [1.259, 8.8, 5.334], [3.776, 8.793, 5.333], [1.255, 1.283, 5.332], [3.78, 6.314, 5.341], [1.264, 6.301, 5.332], [3.779, 3.759, 5.336], [3.775, 5.035, 6.172], [1.251, 10.077, 6.159], [1.266, 5.032, 6.173], [3.766, 10.068, 6.164], [1.263, 2.516, 6.296], [3.778, 2.517, 6.288], [1.258, 7.549, 6.275], [3.779, 7.557, 6.295], [0.013, 5.036, 7.005], [5.021, 0.003, 6.999], [2.51, 10.065, 7.005], [2.513, 5.033, 7.024], [5.034, 2.521, 7.217], [2.511, 7.553, 7.217], [2.524, 2.516, 7.226], [5.043, 7.549, 7.215], [5.016, 8.901, 8.014], [0.019, 3.872, 8.024], [0.017, 6.2, 8.025], [5.022, 1.174, 8.019], [2.518, 8.9, 8.029], [2.517, 1.163, 8.025], [2.513, 3.865, 8.047], [2.513, 6.207, 8.044], [1.248, 0.744, 8.74], [3.789, 5.771, 8.748], [3.789, 4.295, 8.752], [1.244, 9.318, 8.742], [3.773, 0.794, 8.808], [3.77, 9.283, 8.812], [1.261, 4.237, 8.841], [1.263, 5.84, 8.839], [1.078, 6.927, 10.65], [1.077, 3.147, 10.651], [1.108, 0.011, 10.764], [3.706, 1.563, 10.812], [3.707, 8.512, 10.814], [3.909, 5.04, 10.81], [2.79, 3.365, 11.676], [2.791, 6.714, 11.677], [2.796, 0.004, 11.925], [1.953, 5.037, 12.79], [1.997, 8.374, 12.973], [2.0, 1.703, 12.977], [4.442, 3.337, 13.035], [4.439, 6.733, 13.039], [4.541, 10.071, 13.112], [0.29, 8.376, 14.167], [0.29, 1.699, 14.167], [0.25, 5.037, 14.047], [1.058, 6.67, 15.232], [1.079, 0.002, 15.289], [1.057, 3.407, 15.231], [3.591, 8.374, 15.346], [3.593, 1.701, 15.347], [3.555, 5.038, 15.294], [2.792, 6.697, 16.442], [2.793, 0.002, 16.444], [2.792, 3.377, 16.441], [1.997, 8.371, 17.542], [1.995, 1.7, 17.54], [2.03, 5.035, 17.588], [4.53, 6.665, 17.651], [4.509, 10.066, 17.597], [4.529, 3.399, 17.65], [0.26, 8.372, 18.718], [0.259, 1.695, 18.718], [0.298, 5.033, 18.832]]}, "structure_relaxed_in_r2scan": {"lattice_angstrom": [[5.035, 0.0, 0.0], [0.0, 10.071, 0.0], [-0.681, 5.032, 33.771]], "species": ["Pd", "Pd", "Pd", "Pd", "Pd", "Pd", "B", "B", "B", "Pd", "Pd", "Pd", "Pd", "Pd", "Pd", "C", "C", "C", "C", "C", "C", "C", "C", "C", "C", "C", "C", "C", "C", "C", "C", "C", "C", "C", "C", "C", "C", "C", "C", "C", "C", "C", "C", "C", "C", "C", "C", "C", "C", "C", "C", "C", "C", "C", "C", "C", "C", "C", "C", "C", "C", "C", "C", "C", "C", "C", "C", "C", "C", "C", "C", "C", "C", "C", "C", "C", "C", "C", "C", "C", "C", "C", "C", "C", "C", "C", "C", "C", "C", "C", "C", "C", "C", "C", "C", "C", "C", "C", "C", "C", "C", "C", "C", "C", "C", "C", "C", "C", "C", "C", "C", "C", "C", "C", "C", "C", "C", "C", "C", "C", "C", "C", "C", "C", "C", "C", "C", "C", "C", "C", "C", "C", "C", "C", "C", "C", "C", "C", "C", "C", "C", "C", "C", "C", "C", "C", "C", "C", "C", "C", "C", "C", "C", "C", "C", "C", "C", "C", "C", "C", "C", "C", "C", "C", "C", "C", "C", "C", "C", "C", "C", "C", "C", "C", "C", "C", "C", "C", "C", "C", "C", "C", "C", "C", "C", "C", "C", "C", "C", "C", "C", "Pd", "Pd", "Pd", "Pd", "Pd", "Pd", "B", "B", "B", "Pd", "Pd", "Pd", "Pd", "Pd", "Pd", "B", "B", "B", "Pd", "Pd", "Pd", "Pd", "Pd", "Pd", "B", "B", "B", "Pd", "Pd", "Pd", "Pd", "Pd", "Pd", "B", "B", "B"], "cartesian_positions_angstrom": [[1.777, 5.04, -13.98], [1.83, 1.695, -13.953], [1.831, 8.384, -13.953], [4.268, 6.733, -13.848], [4.268, 3.346, -13.848], [4.273, 0.004, -13.749], [3.527, 5.04, -12.726], [3.473, 1.69, -12.601], [3.474, 8.39, -12.6], [2.4, 0.005, -11.693], [2.585, 3.432, -11.672], [2.584, 6.647, -11.672], [0.227, 5.039, -11.65], [0.172, 1.795, -11.572], [0.173, 8.285, -11.572], [-0.004, 0.794, -9.729], [0.006, 9.286, -9.727], [2.518, 4.266, -9.699], [2.512, 5.808, -9.702], [2.506, 0.74, -9.657], [2.506, 9.332, -9.656], [0.004, 5.783, -9.65], [0.002, 4.3, -9.649], [3.785, 8.904, -8.942], [3.778, 1.174, -8.94], [3.766, 6.207, -8.929], [1.248, 8.905, -8.912], [1.245, 1.17, -8.917], [3.772, 3.864, -8.927], [1.263, 6.212, -8.916], [1.262, 3.87, -8.916], [3.772, 7.557, -8.127], [3.774, 2.518, -8.129], [1.258, 7.556, -8.115], [1.255, 2.52, -8.115], [3.788, 10.074, -7.913], [3.773, 5.036, -7.901], [1.244, 10.075, -7.894], [1.269, 5.04, -7.891], [5.032, 7.549, -7.19], [2.518, 2.515, -7.192], [2.515, 7.558, -7.187], [5.028, 2.522, -7.189], [2.52, 10.075, -7.068], [5.031, 10.068, -7.054], [2.522, 5.039, -7.054], [5.035, 5.039, -7.06], [5.035, 8.789, -6.228], [2.517, 1.279, -6.235], [5.032, 1.278, -6.231], [2.52, 8.8, -6.234], [2.521, 3.758, -6.23], [5.037, 3.762, -6.232], [2.516, 6.316, -6.226], [5.034, 6.313, -6.227], [1.259, 1.275, -5.342], [3.774, 8.793, -5.34], [1.262, 8.794, -5.34], [3.776, 6.312, -5.338], [3.771, 1.275, -5.34], [3.781, 3.759, -5.339], [1.259, 3.76, -5.34], [1.256, 6.312, -5.337], [1.259, 0.0, -4.458], [3.777, 10.07, -4.457], [3.777, 5.036, -4.455], [1.26, 5.035, -4.455], [3.778, 7.553, -4.442], [1.258, 7.553, -4.443], [3.777, 2.517, -4.443], [1.259, 2.517, -4.445], [2.518, 7.553, -3.561], [2.518, 0.0, -3.561], [2.518, 2.518, -3.561], [2.518, 5.036, -3.561], [0.0, 7.553, -3.561], [0.0, 0.0, -3.561], [0.0, 2.518, -3.561], [5.036, 5.036, -3.561], [2.518, 8.812, -2.67], [2.518, 1.259, -2.67], [2.518, 3.777, -2.67], [2.518, 6.294, -2.67], [0.0, 8.812, -2.67], [0.0, 1.259, -2.67], [5.036, 3.777, -2.67], [5.036, 6.294, -2.67], [3.777, 6.294, -1.78], [3.777, 8.812, -1.78], [3.777, 1.259, -1.78], [3.777, 3.777, -1.78], [1.259, 6.294, -1.78], [1.259, 8.812, -1.78], [1.259, 1.259, -1.78], [1.259, 3.777, -1.78], [3.777, 7.553, -0.89], [3.777, 10.071, -0.89], [3.777, 2.518, -0.89], [3.777, 5.036, -0.89], [1.259, 7.553, -0.89], [1.259, 10.071, -0.89], [1.259, 2.518, -0.89], [1.259, 5.036, -0.89], [0.0, 5.036, 0.0], [0.0, 7.553, 0.0], [0.0, 0.0, 0.0], [0.0, 2.518, 0.0], [2.518, 5.036, 0.0], [2.518, 7.553, 0.0], [2.518, 0.0, 0.0], [2.518, 2.518, 0.0], [0.0, 6.294, 0.89], [0.0, 8.812, 0.89], [0.0, 1.259, 0.89], [5.036, 3.777, 0.89], [2.518, 6.294, 0.89], [2.518, 8.812, 0.89], [2.518, 1.259, 0.89], [2.518, 3.777, 0.89], [1.259, 3.777, 1.78], [1.259, 6.294, 1.78], [1.259, 8.812, 1.78], [1.259, 1.259, 1.78], [3.777, 3.777, 1.78], [3.777, 6.294, 1.78], [3.777, 8.812, 1.78], [3.777, 1.259, 1.78], [1.259, 5.036, 2.67], [1.259, 7.553, 2.67], [1.259, 0.0, 2.67], [1.259, 2.518, 2.67], [3.777, 5.036, 2.67], [3.777, 7.553, 2.67], [3.777, 0.0, 2.67], [3.777, 2.518, 2.67], [2.518, 2.518, 3.561], [2.518, 5.036, 3.561], [2.518, 7.553, 3.561], [2.518, 0.0, 3.561], [5.036, 2.518, 3.561], [5.036, 5.036, 3.561], [5.036, 7.553, 3.561], [0.0, 0.0, 3.561], [5.031, 3.761, 4.449], [2.521, 6.31, 4.444], [5.036, 8.796, 4.45], [2.511, 8.795, 4.453], [2.522, 3.761, 4.449], [5.04, 1.275, 4.452], [5.032, 6.31, 4.446], [2.516, 1.275, 4.455], [1.26, 3.758, 5.333], [3.779, 1.277, 5.337], [1.255, 8.796, 5.342], [3.774, 8.802, 5.336], [1.259, 1.273, 5.344], [3.774, 6.309, 5.341], [1.261, 6.314, 5.33], [3.776, 3.756, 5.346], [3.783, 5.034, 6.172], [1.259, 10.069, 6.169], [1.264, 5.037, 6.155], [3.779, 10.074, 6.165], [1.264, 2.518, 6.292], [3.773, 2.516, 6.301], [1.255, 7.552, 6.293], [3.78, 7.554, 6.291], [0.02, 5.033, 7.003], [5.03, 0.003, 7.007], [2.524, 10.071, 7.01], [2.51, 5.041, 7.014], [5.039, 2.514, 7.223], [2.517, 7.554, 7.225], [2.515, 2.515, 7.24], [5.035, 7.557, 7.228], [5.03, 8.903, 8.03], [0.008, 3.865, 8.02], [0.014, 6.202, 8.02], [5.028, 1.173, 8.029], [2.522, 8.897, 8.034], [2.522, 1.169, 8.04], [2.512, 3.868, 8.042], [2.513, 6.211, 8.045], [1.251, 0.739, 8.756], [3.788, 5.776, 8.76], [3.786, 4.296, 8.76], [1.256, 9.327, 8.758], [3.776, 0.771, 8.808], [3.774, 9.302, 8.805], [1.254, 4.245, 8.828], [1.26, 5.827, 8.833], [1.083, 6.837, 10.672], [1.082, 3.236, 10.67], [1.029, 0.002, 10.756], [3.703, 1.604, 10.777], [3.704, 8.469, 10.777], [3.899, 5.037, 10.797], [2.817, 3.353, 11.697], [2.817, 6.721, 11.698], [2.76, 0.001, 11.837], [2.012, 5.037, 12.842], [2.02, 8.377, 12.952], [2.021, 1.697, 12.953], [4.456, 3.345, 13.054], [4.457, 6.728, 13.054], [4.513, 10.072, 13.083], [0.288, 8.385, 14.123], [0.288, 1.688, 14.123], [0.296, 5.036, 14.059], [1.095, 6.692, 15.212], [1.077, 0.001, 15.258], [1.095, 3.38, 15.213], [3.616, 8.386, 15.351], [3.616, 1.687, 15.351], [3.622, 5.036, 15.333], [2.802, 6.7, 16.436], [2.803, 0.001, 16.436], [2.803, 3.372, 16.435], [1.99, 8.385, 17.521], [1.989, 1.687, 17.521], [1.982, 5.036, 17.536], [4.51, 6.694, 17.659], [4.526, 10.072, 17.618], [4.51, 3.379, 17.659], [0.283, 8.385, 18.75], [0.283, 1.687, 18.751], [0.275, 5.036, 18.81]]}}, {"contact_face": "(100)", "contact_strains_percent": [-2.0, -6.6], "area_angstrom2": 44.4, "formula": "C146B20Pd42", "electron_barrier_eV": 4.38, "hole_barrier_eV": 0.92, "interface_energy_J_per_m2": 4.41, "rough_electron_barriers_at_the_semiconductors_upper_and_lower_faces_from_the_field_in_its_middle_eV": [4.51, 4.24], "k_mesh": [6, 4, 1], "largest_force_eV_per_angstrom": 0.232, "relaxation_settled": true, "thickest_mixed_layer_angstrom": 0.0, "contact_atoms": 62, "contact_atoms_over_3.6_angstrom_from_the_semiconductors": 42, "structure_from_the_learned_potential": {"lattice_angstrom": [[2.518, 5.035, 0.0], [-7.553, 2.518, 0.0], [-0.188, -1.953, 36.722]], "species": ["Pd", "Pd", "Pd", "Pd", "Pd", "Pd", "B", "B", "B", "Pd", "Pd", "Pd", "Pd", "Pd", "Pd", "C", "C", "C", "C", "C", "C", "C", "C", "C", "C", "C", "C", "C", "C", "C", "C", "C", "C", "C", "C", "C", "C", "C", "C", "C", "C", "C", "C", "C", "C", "C", "C", "C", "C", "C", "C", "C", "C", "C", "C", "C", "C", "C", "C", "C", "C", "C", "C", "C", "C", "C", "C", "C", "C", "C", "C", "C", "C", "C", "C", "C", "C", "C", "C", "C", "C", "C", "C", "C", "C", "C", "C", "C", "C", "C", "C", "C", "C", "C", "C", "C", "C", "C", "C", "C", "C", "C", "C", "C", "C", "C", "C", "C", "C", "C", "C", "C", "C", "C", "C", "C", "C", "C", "C", "C", "C", "C", "C", "C", "C", "C", "C", "C", "C", "C", "C", "C", "C", "C", "C", "C", "C", "C", "C", "C", "C", "C", "C", "C", "C", "C", "C", "C", "C", "C", "C", "C", "C", "C", "C", "C", "C", "C", "C", "C", "C", "B", "B", "Pd", "Pd", "Pd", "Pd", "Pd", "Pd", "B", "B", "B", "Pd", "Pd", "Pd", "Pd", "Pd", "Pd", "B", "B", "B", "Pd", "Pd", "Pd", "Pd", "Pd", "Pd", "B", "B", "B", "Pd", "Pd", "Pd", "Pd", "Pd", "Pd", "B", "B", "B", "Pd", "Pd", "Pd", "Pd", "Pd", "Pd", "B", "B", "B"], "cartesian_positions_angstrom": [[-3.165, 4.537, -13.323], [-4.868, 7.052, -13.298], [-1.482, 2.052, -13.244], [-0.188, 4.586, -13.298], [-4.384, 2.013, -13.241], [-6.133, 4.498, -13.197], [-4.592, 5.442, -12.02], [-1.186, 0.453, -11.973], [-2.865, 2.949, -11.952], [1.363, 3.726, -10.885], [-4.43, 3.703, -10.865], [-1.341, 3.835, -10.849], [-3.141, 6.227, -10.847], [-2.684, 1.325, -10.532], [0.136, 1.187, -10.464], [-1.252, 1.266, -8.92], [-0.808, 3.773, -8.819], [0.797, 3.779, -8.824], [-3.273, 6.283, -8.797], [-1.68, 6.282, -8.789], [-5.868, 3.789, -8.79], [-4.285, 3.792, -8.781], [-1.217, 2.504, -8.067], [1.2, 5.054, -8.072], [-3.778, 5.043, -8.029], [-6.206, 2.512, -8.017], [-1.263, 5.017, -8.01], [1.267, 2.536, -8.011], [-3.879, 2.523, -8.011], [-2.54, 2.527, -7.184], [-5.026, 7.543, -7.184], [-5.031, 5.123, -7.103], [-2.524, 4.95, -7.108], [0.013, 2.464, -7.105], [-0.018, 5.097, -7.101], [-5.044, 2.512, -7.017], [0.0, 1.241, -6.243], [0.0, 3.778, -6.24], [-2.525, 1.28, -6.237], [-5.03, 6.326, -6.229], [-2.521, 3.749, -6.23], [-2.527, 6.268, -6.2], [-5.038, 3.796, -6.207], [-1.255, 3.764, -5.343], [-1.262, 1.255, -5.35], [1.256, 3.791, -5.348], [-1.266, 6.29, -5.336], [-6.3, 3.782, -5.333], [-3.782, 6.295, -5.324], [-3.781, 3.774, -5.333], [-1.254, 5.032, -4.45], [1.253, 5.037, -4.453], [-1.254, 2.51, -4.452], [1.254, 2.526, -4.452], [-3.78, 2.517, -4.445], [-3.776, 5.03, -4.445], [-6.289, 2.521, -4.445], [0.0, 0.0, -3.561], [0.0, 2.518, -3.561], [-5.036, 2.518, -3.561], [-5.036, 5.036, -3.561], [0.0, 5.036, -3.561], [-2.518, 2.518, -3.561], [-2.518, 5.036, -3.561], [0.0, 1.259, -2.67], [0.0, 3.777, -2.67], [-5.036, 3.777, -2.67], [-5.036, 6.294, -2.67], [-2.518, 1.259, -2.67], [-2.518, 3.777, -2.67], [-2.518, 6.294, -2.67], [-3.777, 6.294, -1.78], [-6.294, 3.777, -1.78], [-3.777, 1.259, -1.78], [-3.777, 3.777, -1.78], [1.259, 3.777, -1.78], [-1.259, 1.259, -1.78], [-1.259, 3.777, -1.78], [-6.294, 2.518, -0.89], [1.259, 2.518, -0.89], [-3.777, 2.518, -0.89], [-3.777, 5.036, -0.89], [1.259, 5.036, -0.89], [-1.259, 2.518, -0.89], [-1.259, 5.036, -0.89], [-2.518, 5.036, 0.0], [-5.036, 2.518, 0.0], [0.0, 5.036, 0.0], [-2.518, 2.518, 0.0], [-5.036, 5.036, 0.0], [0.0, 0.0, 0.0], [0.0, 2.518, 0.0], [-2.518, 6.294, 0.89], [-5.036, 3.777, 0.89], [-2.518, 1.259, 0.89], [-2.518, 3.777, 0.89], [-5.036, 6.294, 0.89], [0.0, 1.259, 0.89], [0.0, 3.777, 0.89], [-1.259, 3.777, 1.78], [-3.777, 1.259, 1.78], [1.259, 3.777, 1.78], [-1.259, 1.259, 1.78], [-3.777, 3.777, 1.78], [-3.777, 6.294, 1.78], [-6.294, 3.777, 1.78], [-1.259, 5.036, 2.67], [-3.777, 2.518, 2.67], [1.259, 5.036, 2.67], [-1.259, 2.518, 2.67], [-3.777, 5.036, 2.67], [-6.294, 2.518, 2.67], [1.259, 2.518, 2.67], [0.0, 2.518, 3.561], [0.0, 5.036, 3.561], [-5.036, 5.036, 3.561], [0.0, 0.0, 3.561], [-2.518, 2.518, 3.561], [-2.518, 5.036, 3.561], [-5.036, 2.518, 3.561], [0.002, 1.258, 4.443], [-5.032, 3.782, 4.444], [-2.516, 1.253, 4.445], [-5.045, 6.296, 4.456], [0.004, 3.777, 4.454], [-2.514, 3.784, 4.453], [-2.523, 6.283, 4.452], [-6.288, 3.789, 5.333], [-1.256, 1.251, 5.332], [-3.776, 3.787, 5.337], [-1.265, 6.283, 5.33], [-1.249, 3.784, 5.348], [1.258, 3.773, 5.359], [-3.792, 6.298, 5.35], [-3.782, 2.512, 6.169], [-6.314, 2.534, 6.209], [-1.241, 2.508, 6.195], [1.234, 5.037, 6.244], [-6.251, 5.032, 6.256], [-1.272, 5.04, 6.275], [-3.765, 5.04, 6.274], [-2.519, 2.511, 7.008], [-5.041, 2.517, 7.036], [0.062, 2.511, 7.089], [2.457, 5.053, 7.112], [-0.024, 5.042, 7.178], [-2.526, 5.036, 7.21], [-4.989, 5.031, 7.213], [-2.531, 3.669, 7.994], [-2.513, 1.341, 8.008], [-0.001, 1.27, 8.021], [-0.014, 3.717, 8.028], [-5.026, 3.69, 8.041], [-2.503, 6.385, 8.047], [-5.017, 6.365, 8.097], [-1.275, 3.345, 8.78], [-1.257, 1.714, 8.797], [-3.756, 1.712, 8.805], [-3.762, 6.79, 8.824], [-3.759, 3.292, 8.82], [-6.291, 3.346, 8.82], [1.229, 3.792, 8.974], [-1.275, 3.832, 10.249], [-1.262, 5.926, 10.768], [-6.128, 3.9, 10.874], [-3.947, 6.282, 10.89], [-3.432, 3.683, 10.904], [-1.289, 1.662, 10.93], [0.853, 3.957, 10.987], [-4.851, 2.344, 11.836], [-0.136, 0.237, 11.859], [-1.379, 3.712, 11.946], [-2.046, 5.153, 13.31], [-5.011, 5.132, 13.356], [-0.377, 2.567, 13.392], [-3.281, 2.625, 13.422], [-6.21, 2.544, 13.439], [0.927, 5.114, 13.506], [-0.657, 5.952, 14.662], [-4.734, 3.545, 14.639], [1.079, 3.408, 14.643], [-1.613, 1.829, 15.899], [-3.226, 4.407, 15.861], [-4.961, 6.851, 15.918], [-4.525, 1.894, 15.927], [-6.206, 4.333, 15.934], [-0.33, 4.338, 15.937], [-1.851, 3.465, 17.16], [-3.504, 6.013, 17.17], [-0.178, 0.943, 17.162], [-3.35, 2.582, 18.42], [-5.021, 5.103, 18.416], [0.842, 5.098, 18.425], [-2.093, 5.1, 18.431], [-6.299, 2.588, 18.455], [-0.413, 2.579, 18.429], [-0.586, 5.986, 19.692], [-4.778, 3.469, 19.686], [1.1, 3.466, 19.687], [-1.58, 1.836, 20.925], [-3.265, 4.361, 20.926], [-4.943, 6.868, 20.958], [-4.534, 1.834, 20.955], [-6.21, 4.348, 20.948], [-0.322, 4.358, 20.959], [-1.851, 3.467, 22.193], [-3.511, 5.971, 22.231], [-0.155, 0.953, 22.222]]}, "structure_relaxed_in_r2scan": {"lattice_angstrom": [[2.518, 5.035, 0.0], [-7.553, 2.518, 0.0], [-0.19, -1.956, 36.628]], "species": ["Pd", "Pd", "Pd", "Pd", "Pd", "Pd", "B", "B", "B", "Pd", "Pd", "Pd", "Pd", "Pd", "Pd", "C", "C", "C", "C", "C", "C", "C", "C", "C", "C", "C", "C", "C", "C", "C", "C", "C", "C", "C", "C", "C", "C", "C", "C", "C", "C", "C", "C", "C", "C", "C", "C", "C", "C", "C", "C", "C", "C", "C", "C", "C", "C", "C", "C", "C", "C", "C", "C", "C", "C", "C", "C", "C", "C", "C", "C", "C", "C", "C", "C", "C", "C", "C", "C", "C", "C", "C", "C", "C", "C", "C", "C", "C", "C", "C", "C", "C", "C", "C", "C", "C", "C", "C", "C", "C", "C", "C", "C", "C", "C", "C", "C", "C", "C", "C", "C", "C", "C", "C", "C", "C", "C", "C", "C", "C", "C", "C", "C", "C", "C", "C", "C", "C", "C", "C", "C", "C", "C", "C", "C", "C", "C", "C", "C", "C", "C", "C", "C", "C", "C", "C", "C", "C", "C", "C", "C", "C", "C", "C", "C", "C", "C", "C", "C", "C", "C", "B", "B", "Pd", "Pd", "Pd", "Pd", "Pd", "Pd", "B", "B", "B", "Pd", "Pd", "Pd", "Pd", "Pd", "Pd", "B", "B", "B", "Pd", "Pd", "Pd", "Pd", "Pd", "Pd", "B", "B", "B", "Pd", "Pd", "Pd", "Pd", "Pd", "Pd", "B", "B", "B", "Pd", "Pd", "Pd", "Pd", "Pd", "Pd", "B", "B", "B"], "cartesian_positions_angstrom": [[-3.134, 4.533, -13.279], [-4.842, 7.076, -13.252], [-1.472, 2.038, -13.186], [-0.165, 4.573, -13.29], [-4.363, 2.031, -13.235], [-6.088, 4.532, -13.224], [-4.588, 5.441, -12.006], [-1.224, 0.403, -11.924], [-2.865, 2.955, -11.906], [1.35, 3.677, -10.858], [-4.476, 3.708, -10.843], [-1.347, 3.867, -10.818], [-3.134, 6.212, -10.823], [-2.686, 1.334, -10.549], [0.124, 1.174, -10.49], [-1.256, 1.268, -8.939], [-0.786, 3.778, -8.813], [0.779, 3.782, -8.826], [-3.267, 6.277, -8.801], [-1.685, 6.285, -8.806], [-5.85, 3.786, -8.8], [-4.285, 3.786, -8.787], [-1.21, 2.496, -8.077], [1.203, 5.064, -8.081], [-3.776, 5.034, -8.039], [-6.196, 2.511, -8.024], [-1.266, 5.025, -8.02], [1.262, 2.532, -8.027], [-3.872, 2.522, -8.016], [-2.536, 2.528, -7.189], [-5.017, 7.539, -7.195], [-5.033, 5.119, -7.117], [-2.522, 4.953, -7.114], [0.017, 2.46, -7.112], [-0.017, 5.096, -7.111], [-5.035, 2.516, -7.02], [-0.001, 1.237, -6.25], [-0.001, 3.778, -6.245], [-2.52, 1.279, -6.245], [-5.032, 6.319, -6.237], [-2.522, 3.749, -6.236], [-2.513, 6.273, -6.203], [-5.04, 3.798, -6.201], [-1.257, 3.764, -5.348], [-1.26, 1.258, -5.35], [1.255, 3.786, -5.35], [-1.252, 6.292, -5.334], [-6.303, 3.778, -5.336], [-3.775, 6.295, -5.334], [-3.777, 3.777, -5.332], [-1.255, 5.031, -4.453], [1.254, 5.037, -4.455], [-1.253, 2.514, -4.454], [1.255, 2.52, -4.453], [-3.78, 2.517, -4.446], [-3.778, 5.037, -4.447], [-6.291, 2.518, -4.446], [0.0, 0.0, -3.561], [0.0, 2.518, -3.561], [-5.036, 2.518, -3.561], [-5.036, 5.036, -3.561], [0.0, 5.036, -3.561], [-2.518, 2.518, -3.561], [-2.518, 5.036, -3.561], [0.0, 1.259, -2.67], [0.0, 3.777, -2.67], [-5.036, 3.777, -2.67], [-5.036, 6.294, -2.67], [-2.518, 1.259, -2.67], [-2.518, 3.777, -2.67], [-2.518, 6.294, -2.67], [-3.777, 6.294, -1.78], [-6.294, 3.777, -1.78], [-3.777, 1.259, -1.78], [-3.777, 3.777, -1.78], [1.259, 3.777, -1.78], [-1.259, 1.259, -1.78], [-1.259, 3.777, -1.78], [-6.294, 2.518, -0.89], [1.259, 2.518, -0.89], [-3.777, 2.518, -0.89], [-3.777, 5.036, -0.89], [1.259, 5.036, -0.89], [-1.259, 2.518, -0.89], [-1.259, 5.036, -0.89], [-2.518, 5.036, 0.0], [-5.036, 2.518, 0.0], [0.0, 5.036, 0.0], [-2.518, 2.518, 0.0], [-5.036, 5.036, 0.0], [0.0, 0.0, 0.0], [0.0, 2.518, 0.0], [-2.518, 6.294, 0.89], [-5.036, 3.777, 0.89], [-2.518, 1.259, 0.89], [-2.518, 3.777, 0.89], [-5.036, 6.294, 0.89], [0.0, 1.259, 0.89], [0.0, 3.777, 0.89], [-1.259, 3.777, 1.78], [-3.777, 1.259, 1.78], [1.259, 3.777, 1.78], [-1.259, 1.259, 1.78], [-3.777, 3.777, 1.78], [-3.777, 6.294, 1.78], [-6.294, 3.777, 1.78], [-1.259, 5.036, 2.67], [-3.777, 2.518, 2.67], [1.259, 5.036, 2.67], [-1.259, 2.518, 2.67], [-3.777, 5.036, 2.67], [-6.294, 2.518, 2.67], [1.259, 2.518, 2.67], [0.0, 2.518, 3.561], [0.0, 5.036, 3.561], [-5.036, 5.036, 3.561], [0.0, 0.0, 3.561], [-2.518, 2.518, 3.561], [-2.518, 5.036, 3.561], [-5.036, 2.518, 3.561], [0.001, 1.259, 4.446], [-5.033, 3.783, 4.446], [-2.522, 1.251, 4.445], [-5.037, 6.293, 4.456], [0.006, 3.78, 4.456], [-2.516, 3.786, 4.453], [-2.525, 6.285, 4.452], [-6.288, 3.784, 5.334], [-1.262, 1.254, 5.327], [-3.776, 3.791, 5.337], [-1.268, 6.282, 5.332], [-1.25, 3.781, 5.345], [1.264, 3.775, 5.354], [-3.788, 6.289, 5.355], [-3.779, 2.515, 6.168], [-6.315, 2.526, 6.209], [-1.237, 2.509, 6.196], [1.228, 5.038, 6.241], [-6.264, 5.034, 6.251], [-1.268, 5.038, 6.276], [-3.768, 5.038, 6.288], [-2.516, 2.514, 7.009], [-5.037, 2.522, 7.03], [0.059, 2.505, 7.099], [2.453, 5.05, 7.104], [-0.025, 5.045, 7.186], [-2.52, 5.038, 7.218], [-5.006, 5.032, 7.21], [-2.528, 3.679, 7.997], [-2.516, 1.344, 8.01], [-0.0, 1.26, 8.022], [-0.02, 3.718, 8.037], [-5.019, 3.695, 8.035], [-2.511, 6.387, 8.045], [-5.023, 6.362, 8.088], [-1.282, 3.343, 8.788], [-1.257, 1.699, 8.799], [-3.765, 1.724, 8.805], [-3.767, 6.806, 8.814], [-3.758, 3.293, 8.816], [-6.284, 3.336, 8.81], [1.232, 3.781, 8.973], [-1.288, 3.82, 10.268], [-1.282, 5.955, 10.765], [-6.111, 3.882, 10.86], [-3.992, 6.297, 10.842], [-3.411, 3.726, 10.892], [-1.269, 1.634, 10.914], [0.812, 3.935, 10.999], [-4.862, 2.368, 11.824], [-0.128, 0.21, 11.878], [-1.433, 3.607, 11.978], [-2.018, 5.106, 13.312], [-4.974, 5.078, 13.327], [-0.353, 2.515, 13.414], [-3.249, 2.584, 13.381], [-6.191, 2.486, 13.44], [0.998, 5.09, 13.539], [-0.618, 5.914, 14.619], [-4.71, 3.5, 14.606], [1.114, 3.36, 14.616], [-1.623, 1.776, 15.911], [-3.24, 4.355, 15.862], [-4.978, 6.8, 15.921], [-4.521, 1.835, 15.875], [-6.193, 4.285, 15.909], [-0.335, 4.293, 15.905], [-1.828, 3.434, 17.13], [-3.478, 5.982, 17.136], [-0.151, 0.916, 17.126], [-3.321, 2.574, 18.39], [-4.974, 5.096, 18.404], [0.89, 5.092, 18.412], [-2.048, 5.078, 18.383], [-6.247, 2.571, 18.391], [-0.37, 2.562, 18.381], [-0.577, 5.968, 19.639], [-4.775, 3.452, 19.647], [1.107, 3.446, 19.642], [-1.619, 1.823, 20.888], [-3.294, 4.35, 20.895], [-4.96, 6.851, 20.895], [-4.546, 1.813, 20.881], [-6.251, 4.321, 20.874], [-0.34, 4.336, 20.889], [-1.848, 3.465, 22.149], [-3.511, 5.979, 22.169], [-0.189, 0.926, 22.16]]}}], "notes_on_the_results": {"notes": ["the search could add or remove atoms at the chemical potentials given, as if from a reservoir, and the interface energy includes what that gained; had the two crystals been their only source, with pure elements left over, the same cells would give 4.37 J/m², or less if those elements reacted in turn"]}, "run_times": ["structure search with the learned potential PET-MAD, 6 runs (100 to 247 atoms): 435 to 1,701 s each on 16 vCPUs (AMD EPYC, Intel Xeon).", "r²SCAN relaxation in our DFT code, 4 runs (100 to 247 atoms): 332 to 805 s each on 16 vCPUs (Intel Xeon).", "r²SCAN single point in our DFT code (100 atoms): 191 s on 16 vCPUs (Intel Xeon).", "r²SCAN single point in our DFT code, 3 runs (208 to 247 atoms): 202 to 281 s each on 16 vCPUs (Intel Xeon)."]}